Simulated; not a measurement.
{"formula": "CsNa2Hg2F7", "space_group": "I4/mmm", "property": "spin–orbit splittings at the band edges", "method": {"name": "r²SCAN with spin–orbit coupling", "program": "dft", "known_error": "In our tests on 11 semiconductors with no atom heavier than tellurium, r²SCAN's split-off energies were typically 5% under the measured ones (in Carrier and Wei, arXiv:cond-mat/0403409), while its gaps are usually too narrow, and its spin splittings have had only one test against measurement (Sakano et al., arXiv:1205.3005)."}, "notes": ["The bands, and so the gap, were made self-consistent with spin–orbit coupling, with no atom moved.", "The crystal has an inversion, which with time reversal keeps every level twofold, so no band's spins are split.", "Coordinates of k are in the reciprocal axes of the conventional cell.", "The remaining notes are on the crystal's structure and ground state.", "The gap of a halide in r²SCAN is typically 25 to 35% too narrow, by our tests.", "With spin–orbit coupling a gap in r²SCAN is usually too narrow, so it needn't be nearer the real one than the gap without."], "values": {"r²SCAN_gap_without_the_coupling_eV": 1.58, "r²SCAN_gap_with_the_coupling_eV": 1.47, "valence_top_at": "near k = (0.5, 0.5, 0.33)", "conduction_bottom_at": "Γ", "valence_spin_splitting_meV": 0, "valence_spin_splitting_coefficient_α_eV_Å": 0, "conduction_spin_splitting_meV": 0, "conduction_spin_splitting_coefficient_α_eV_Å": 0}, "structure": {"cell": {"a": 4.601, "c": 18.908}, "sites": [["Cs", "2a", 0, 0, 0], ["Na", "4d", 0, 0.5, 0.25], ["Hg", "4e", 0, 0, 0.3806], ["F", "2b", 0, 0, 0.5], ["F", "4e", 0, 0, 0.2596], ["F", "8g", 0, 0.5, 0.1246]], "relaxed_in": "r²SCAN", "starting_structure": "a calculated one from the Alexandria database"}, "ground_state": {"method": "r²SCAN", "program": "dft", "energy_above_hull_meV_per_atom": 22, "magnetic_order": "none"}, "notes_on_the_results": {"notes": ["Without the coupling, neither edge is a threefold level that lies clear of the other bands, so no split-off energy is given."]}, "run_times": {"this_property": ["r²SCAN+SOC single point with band energies (12 atoms, 75 k-points, with a search for the band edges over many further k-points): 8 s on 16 vCPUs (Intel Xeon)."]}}